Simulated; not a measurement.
{"formula": "CuZnF6", "space_group": "R-3", "property": "magnetic ordering temperature, exchange couplings and magnons", "method": {"name": "r²SCAN linear response, with a classical Monte Carlo", "program": "The DFT code and UppASD 6.0.2", "known_error": "Our tests had too few crystals with such spins to give its error, but a weak ferromagnet's temperature can be over ten times too high."}, "notes": ["These values belong to the calculated collinear order, which may well not be the real one, and another order would have others.", "The spins are turned slightly, with all the electrons free to relax, and the energy is mapped on E = −Σ J e·e over pairs of unit vectors, so a positive J favours parallel spins.", "The response is on a k-mesh of 1,000 points, with 92 empty bands and a smearing of 0.1 eV.", "The Curie–Weiss temperature is much rougher than an ordering temperature, and can have the wrong sign where couplings compete.", "The remaining notes are on the crystal's structure and ground state.", "Without a U, r²SCAN can turn an insulating oxide or halide with moments into a metal.", "r²SCAN can give a metal moments that are too large, or that the real one lacks, and can choose the wrong order."], "caution": "Some of these results are doubtful; see the notes after them.", "values": {"curie_temperature_K": null}, "structure": {"cell": {"a": 4.955, "c": 13.111}, "sites": [["Cu", "3a", 0, 0, 0], ["Zn", "3b", 0, 0, 0.5], ["F", "18f", 0.0121, 0.3862, 0.7477]], "relaxed_in": "r²SCAN", "starting_structure": "a calculated one from the Alexandria database"}, "ground_state": {"method": "r²SCAN", "program": "dft", "energy_above_hull_meV_per_atom": 33, "magnetic_order": "ferromagnetic"}, "notes_on_the_results": {"notes": ["This response gave KCuF₃ over four times its measured temperature, so for a fluoride with spins on Cu none of the figures below is given as a value.", "An oxide or a halide without a gap is often a false metal, whose couplings can be far from the real crystal's.", "In this calculation it is a metal. Its spins are Cu 1.00 μB, with what they induce around them.", "The chief couplings in meV, each with the first atom's number of such neighbours: Cu–Cu +4.22 (6 at 4.95 Å), +5.80 (6 at 5.22 Å), +4.36 (6 at 7.20 Å), −0.12 (12 at 8.74 Å).", "All of one atom's couplings add up to: Cu +84.3 meV. The model fades them out between 7 and 14 Å, and each sum is of the faded ones, though the chief couplings are given whole.", "In the model this order is stable against every small turn, so no spiral, canting or other order lies lower.", "In a classical Monte Carlo (UppASD) it orders at 275 K, against 326 K in mean field. Moments this small change their size as they turn, which the model leaves out, so the temperatures may be wrong by a factor of two or more. The Curie–Weiss temperature is +326 K.", "Magnons, by UppASD's linear spin-wave theory without anisotropy: their band is 241 meV wide, and the stiffness D of ħω = Dq² is 923 meV Å², the geometric mean of three principal values that run from 850 to 1100. That is an exchange stiffness A of 4.0 pJ/m. The higher magnons would be broadened by the electrons' spin flips.", "The remaining notes are on the crystal's structure and ground state.", "The Cu ions lie on a symmetry axis and, by a rough count from the net moment, may have their d level partly filled, and no run started from a Jahn–Teller distortion that alternates from ion to ion. So r²SCAN could have missed a gap that needs such a distortion, or an order of the orbitals or charges."]}, "run_times": {"this_property": ["r²SCAN single point (8 atoms, 196 k-points, spin-polarised, light settings): 9 s on 4 vCPUs (AMD EPYC).", "r²SCAN single point with exchange couplings (8 atoms, 10×10×10 k-mesh, spin-polarised): 5.9 min on 16 vCPUs (AMD EPYC).", "UppASD, classical Heisenberg Monte Carlo temperature scan with the model's ground state and spin waves (1 spin and 61 couplings per cell, supercells of some thousands of spins): 28 s on 16 vCPUs (AMD EPYC).", "Together these used 1.7 vCPU-hours."]}}